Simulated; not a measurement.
{"formula": "Na2SO4", "space_group": "Fddd", "property": "relaxed structure and ground state", "method": {"name": "r²SCANh", "program": "dft", "in_general": "The crystal is relaxed with density functional theory in a plane-wave PAW code, using r²SCANh, a hybrid of r²SCAN with a tenth of exact exchange, with spin. DFT starts from a learned potential's guess (PET-MAD or PET-OMat) where that lies near the starting structure, and from the starting structure too where the guess goes far. A few collinear magnetic orders are tried wherever a moment survives, and the relaxation keeps the starting symmetry unless such an order lowers it. All this is at 0 K, for perfectly ordered crystals, without zero-point energy, spin–orbit coupling, a Hubbard U or long-range dispersion forces. Here r²SCAN relaxes each crystal first and searches its magnetic orders. r²SCANh then relaxes it again on a coarser k-mesh, and its energy is corrected to the usual mesh by the change that r²SCAN shows between the two. That leaves an error of about 2 meV per atom in an insulator, and up to 20 in a metal. Where both functionals give a crystal no moments and a gap of over 0.15 eV, and r²SCAN shows that the coarser mesh displaces its structure, that is corrected in the same way."}, "structure": {"origin_choice": 2, "cell": {"a": 5.843, "b": 9.713, "c": 12.234}, "sites": [["Na", "16f", 0.125, 0.4401, 0.125], ["S", "8a", 0.125, 0.125, 0.125], ["O", "32h", 0.021, 0.2852, 0.4432]], "relaxed_in": "r²SCANh", "starting_structure": "a measured one from the Crystallography Open Database", "before_relaxation": {"space_group": "Fddd", "origin_choice": 2, "cell": {"a": 5.868, "b": 9.829, "c": 12.302}, "sites": [["Na", "16f", 0.125, 0.4416, 0.125], ["S", "8a", 0.125, 0.125, 0.125], ["O", "32h", 0.0207, 0.2862, 0.4428]]}}, "values": {"volume_Å3_per_atom": 12.4, "density_g_per_cm3": 2.72, "formation_energy_eV_per_atom": -1.983, "band_gap_eV": 6.91, "least_direct_gap_eV": 6.94, "magnetic_order": "none"}, "measured": ["Measured at an unlisted temperature: a = 5.868 Å, b = 9.829 Å and c = 12.302 Å (Hawthorne and Ferguson, The Canadian Mineralogist 13, 181, 1975; COD 9004092). The relaxed volume is 2.1% smaller. In the measured cell, the relaxed fractional coordinates put every atom within 0.02 Å of its measured place."], "notes_on_the_results": {"notes": ["Relaxed Na₂SO₄: space group Fddd, 14 atoms in the primitive cell, 12.40 Å³ per atom, 2.72 g/cm³", "Neighbours: Na has 6 O (2 at 2.32, 2 at 2.41 and 2 at 2.49 Å). S has 4 O at 1.48 Å. O has 1 S at 1.48 Å and 3 Na (1 at 2.32, 1 at 2.41 and 1 at 2.49 Å). The shortest Na–Na distance is 3.18 Å.", "Formation energy: −1.983 eV per atom, from bcc Na (space group Im-3m), orthorhombic S₈ (space group Fddd) and O₂ molecules.", "Magnetism: no moments.", "r²SCAN had relaxed the crystal to 12.48 Å³ per atom.", "Band gap (r²SCANh): 6.91 eV, indirect, from a point near k = (0, 0.33, 0) to Γ. At their nearest, the two edges' k-points lie 0.22 Å⁻¹ apart. The least direct gap is 6.94 eV, at Γ. On this structure r²SCAN's gap is 5.99 eV, and its least direct gap is 6.02 eV. Here k is in the reciprocal axes of the conventional cell."]}, "run_times": {"this_calculation": ["r²SCAN single point, 4 runs (14 atoms): from 2 s (3×3×3 k-mesh) to 10 s (63 k-points, spin-polarised) on 4 vCPUs (AMD EPYC), summing to 23 s.", "r²SCAN relaxation (14 atoms, 63 k-points, 4 steps): 9 s on 4 vCPUs (AMD EPYC).", "r²SCANh relaxation (14 atoms, 3×3×3 k-mesh, 4 steps): 2.1 min on 16 vCPUs (Intel Xeon).", "r²SCAN single point with band energies, 2 runs (14 atoms, 63 k-points): 4 s (bands at 18 k-points) and 7 s (bands at 72 k-points) on 4 vCPUs (AMD EPYC).", "r²SCANh single point with band energies (14 atoms, 32 k-points, bands at 2 k-points): 24 s on 16 vCPUs (AMD EPYC).", "Together these used 43 vCPU-minutes."]}}